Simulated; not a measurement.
{"formula": "Na8OBr3Cl3", "space_group": "R-3m", "property": "effective masses", "method": {"name": "r²SCAN+rVV10 without spin–orbit coupling or phonons, as the bare bands' conductivity masses, averaged over each edge's carriers at 300 K", "program": "The DFT code and BoltzTraP2 26.3.1", "known_error": "We have no test on bands as narrow as its holes', whose masses depend strongly on the functional, and whose real carriers often hop as small polarons, while in our tests the electrons' masses of 12 semiconductors were 8% off HSE06's."}, "notes": ["A carrier's mass is the harmonic mean over directions.", "The distance to the next band is the least at one k-point, among the states within 0.1 eV of the edge.", "The remaining notes are on the crystal's structure and ground state.", "The gap in r²SCAN+rVV10 is typically 20 to 30% too narrow, by our tests."], "structure": {"cell": {"a": 7.945, "c": 19.981}, "sites": [["Na", "6c", 0, 0, 0.2552], ["Na", "18h", 0.1358, 0.8642, 0.0645], ["O", "3a", 0, 0, 0], ["Br", "9d", 0.5, 0, 0.5], ["Cl", "9e", 0.5, 0, 0]], "relaxed_in": "r²SCAN+rVV10", "starting_structure": "a calculated one from the Alexandria database"}, "values": {"electron_mass_mₑ": 0.48, "electron_masses_by_direction_mₑ": {"in the ab plane": 0.47, "along c": 0.5}, "electron_density_of_states_mass_mₑ": 0.47, "effective_density_of_conduction_states_at_300_K_per_cm3": 8.1e+18, "conduction_bottom_at": "Γ", "distance_to_the_next_conduction_band_eV": 1.56, "hole_mass_mₑ": 8.5, "hole_masses_by_direction_mₑ": {"in the ab plane": 16, "along c": 4.5}, "hole_density_of_states_mass_mₑ": 8.2, "effective_density_of_valence_states_at_300_K_per_cm3": 5.9e+20, "valence_top_at": "Γ", "distance_to_the_next_valence_band_eV": 0.0}, "ground_state": {"method": "r²SCAN+rVV10", "program": "dft", "energy_above_hull_meV_per_atom": 40, "magnetic_order": "none"}, "run_times": {"this_property": ["r²SCAN+rVV10 single point with band energies, 5 runs (15 atoms, 3×3×3 k-mesh): from 6 s (bands at 28 k-points) to 27 s (bands at 320 k-points) on 16 vCPUs, summing to 68 s.", "BoltzTraP2, band interpolation and Boltzmann transport (15 atoms, 4 bands, 155 irreducible k-points): 4 s on 4 vCPUs (Intel Xeon).", "Together these used 18 vCPU-minutes."]}}